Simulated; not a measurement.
{"material": "amorphous SiO₂/largely crystalline HfO₂ with an oxide layer of 75% B and 25% Ag", "family": "dipole layers between amorphous silica and largely crystalline hafnia", "design": {"dopant": "Ag", "codopant": "B", "share": 75}, "added_cations_1e14_per_cm2": {"Ag": 1.81, "B": 5.44}, "method": "Learned potentials made this structure. NEP89 quenched the two films, and PET-MAD relaxed them, and then, with every mass set to 25 u, melted the middle of the stack at 5000 K, held it at 3200 K for 4.5 ps, cooled it to 1400 K in 9 ps and then to 100 K, and relaxed it. r²SCAN at 500 eV (PAW, Γ point, dipole correction) then relaxed it for up to 12 steps, towards 0.12 eV/Å. Atoms tagged 0 stayed where the potentials put them, and those tagged 2 moved as one body. The undoped stacks' and crystalline oxides' values were calculated beforehand in the DFT code, with the same PAW files. A threshold shift is the vacuum step of a blank, which is the same stack with a layer of HfO₂, less this stack's.", "check_against_measurements": "This method missed its check: for six elements, differences between mean shifts were 0.32 V off, where 0.25 was allowed and predicting no change gives 0.44. That supports a large change's direction, and not its size. The other quantities are unchecked. No measured shift was compared for Ag. No measured shift was compared for B.", "limits": "There is no silicon channel, gate metal or fixed charge, and the layer was put at the interface by hand. The potentials have no explicit long-range electrostatics. PET-MAD's energies favour large dipoles more than r²SCAN's do, so it probably exaggerates differences between layers. The slab's free faces can set its gap. The melt's height is fixed by an assumed volume for each oxide, which the added thickness mostly repeats.", "note": "This is one small glass. Its step scatters from glass to glass by 0.6 to 1.2 V, depending on the layer, so only the mean of many is a prediction. A state's shares are as the DFT code divides it among the atoms, and another division would give other shares.", "zero_of_the_shifts": "The blank only adds HfO₂ to HfO₂, which should shift nothing, yet its vacuum step lies 0.26 ± 0.05 V from that of the stack with no layer, for an unknown cause. So the zero of these shifts is unsure by about that much, and those from the blank were mostly more negative than the measured ones.", "threshold_shift_of_all_cells_V": {"mean": -0.613, "standard_error": 0.095, "cells": 127, "mean_from_the_stack_with_no_layer": -0.352}, "r2SCAN": {"vacuum_step_hafnia_less_silica_eV": -1.126, "slab_gap_eV": 3.515, "highest_filled_state_shares": {"Si": 0.0, "O": 0.36, "Hf": 0.03, "B": 0.01, "Ag": 0.61}, "lowest_empty_state_shares": {"Si": 0.0, "O": 0.4, "Hf": 0.59, "B": 0.0, "Ag": 0.01}, "threshold_shift_V": -0.726, "largest_force_left_eV_per_angstrom": 0.103, "dopants": {"Ag": {"effective_coordination_number": 4.45, "oxygen_bond_angstrom": 2.446, "share_of_its_oxygens_on_Si": 0.08, "share_of_its_oxygens_on_Hf": 0.83}, "B": {"effective_coordination_number": 2.79, "oxygen_bond_angstrom": 1.356, "share_of_its_oxygens_on_Si": 0.0, "share_of_its_oxygens_on_Hf": 0.79}}, "Si_O_Si_bridges": 48, "oxygens_on_one_Si": 0, "O_O_bonds": 0}, "structure_from_the_learned_potentials": {"cell_angstrom": [10.5, 10.5, 29.0], "elements": "Si Si Si O O O O O Si O O O O O O O O O Si O Si O O O Si O O O O O Si O Si O O Si Si O Si Si Si O O O Si O O O Si O O Si O Si Si O O O O O O O O Si O O O Si Si O Si Si Hf O O Hf Hf O Hf O O O O O O Hf O Hf O Hf Hf O O Hf Hf O O O O Hf O O Hf O O O O Hf Hf Hf O Hf O O O O O Hf O O O O O Hf O Hf Hf O Hf O O O Hf O Hf O O O O O Hf O O O B O O O Ag O O B Ag B B B O O B O O O", "tags": "101000110010010110110100101010110101100011110110011011010001100101011000122122212221121222221212122211121121112211112121112121221111222221211121111111111111111111", "positions_angstrom": [[4.966, 8.096, 11.535], [5.356, 6.507, 6.068], [5.492, 1.664, 9.417], [4.18, 5.397, 5.907], [1.628, 4.806, 5.836], [1.114, 8.47, 8.002], [4.582, 2.456, 10.502], [4.762, 3.913, 12.642], [8.049, 5.33, 6.28], [6.78, 2.412, 8.733], [0.065, 1.525, 12.674], [6.089, 2.103, 6.216], [2.906, 4.525, 8.132], [2.837, 2.075, 12.605], [0.042, 10.028, 6.204], [8.719, 3.138, 11.748], [4.997, 6.67, 12.335], [6.75, 5.894, 5.475], [2.942, 5.595, 9.347], [5.91, 9.212, 12.252], [1.043, 8.726, 6.41], [5.49, 7.949, 10.006], [2.514, 9.02, 5.851], [9.442, 9.755, 8.536], [0.362, 1.78, 9.685], [4.476, 9.098, 7.754], [3.396, 8.536, 11.408], [7.927, 3.803, 6.789], [1.801, 10.111, 12.673], [8.487, 1.21, 6.985], [9.686, 4.171, 10.954], [1.632, 1.212, 10.519], [0.017, 8.71, 9.16], [10.462, 5.102, 12.053], [3.513, 2.834, 6.195], [1.584, 1.142, 12.153], [9.125, 1.562, 11.849], [0.571, 7.324, 5.75], [4.574, 1.642, 6.568], [4.758, 7.742, 8.588], [4.372, 2.42, 12.122], [9.519, 1.115, 10.34], [6.127, 0.424, 10.275], [5.36, 1.261, 12.668], [0.358, 5.767, 6.189], [0.287, 3.354, 10.055], [0.878, 9.128, 10.456], [5.62, 6.753, 7.651], [9.351, 6.058, 8.715], [1.603, 5.878, 10.239], [8.868, 5.025, 9.859], [4.083, 9.208, 6.174], [4.078, 5.16, 10.42], [1.323, 5.943, 11.846], [9.804, 0.37, 7.408], [9.666, 7.404, 9.538], [4.896, 7.964, 5.449], [0.142, 5.61, 7.81], [4.504, 1.344, 8.172], [7.895, 0.614, 12.326], [2.635, 5.379, 12.604], [0.369, 1.413, 8.112], [4.37, 0.25, 5.75], [4.168, 5.292, 12.043], [9.456, 5.36, 5.454], [1.178, 7.478, 12.424], [3.315, 7.041, 8.755], [1.831, 8.806, 11.717], [6.353, 0.242, 11.884], [8.207, 6.273, 7.601], [3.06, 4.377, 6.508], [7.349, 2.369, 7.197], [2.898, 7.666, 18.286], [9.875, 5.237, 23.495], [6.378, 8.044, 23.55], [8.289, 10.494, 19.406], [1.128, 9.195, 23.119], [9.877, 10.487, 23.496], [8.126, 3.944, 23.124], [1.122, 6.378, 17.98], [1.127, 7.725, 21.728], [1.125, 5.201, 21.536], [2.876, 5.237, 23.49], [1.382, 1.049, 17.742], [7.466, 3.869, 16.626], [2.877, 1.362, 22.02], [4.557, 1.36, 17.96], [8.129, 9.194, 23.123], [6.374, 2.794, 23.551], [6.376, 1.358, 22.025], [1.126, 3.945, 23.118], [8.124, 2.474, 21.737], [8.014, 1.243, 17.831], [2.878, 6.611, 22.02], [8.113, 4.898, 19.412], [4.635, 10.45, 21.538], [1.179, 8.812, 17.867], [2.878, 8.047, 23.546], [4.632, 5.202, 21.539], [4.627, 3.945, 23.121], [6.326, 3.754, 19.028], [2.839, 6.373, 19.929], [1.126, 10.33, 19.342], [8.127, 7.724, 21.734], [9.925, 9.168, 19.608], [8.215, 6.14, 17.736], [8.126, 5.198, 21.54], [9.942, 7.727, 18.229], [6.359, 7.435, 18.058], [2.784, 2.379, 18.034], [4.629, 7.726, 21.732], [9.874, 1.359, 22.023], [9.698, 7.859, 16.138], [9.919, 1.112, 19.924], [7.673, 4.28, 14.357], [7.884, 8.756, 18.276], [8.126, 10.449, 21.541], [6.349, 2.115, 17.274], [6.376, 5.235, 23.497], [9.799, 3.926, 19.332], [3.869, 3.54, 16.667], [2.898, 3.857, 19.431], [1.125, 10.45, 21.536], [8.525, 5.499, 15.696], [9.88, 8.047, 23.546], [4.514, 10.447, 19.463], [4.63, 9.195, 23.121], [1.124, 2.474, 21.729], [1.05, 4.983, 19.388], [10.358, 4.84, 15.803], [6.383, 0.713, 19.896], [9.817, 6.396, 19.869], [6.378, 6.609, 22.024], [4.627, 2.476, 21.731], [9.876, 6.61, 22.022], [6.377, 10.485, 23.499], [2.878, 10.488, 23.489], [2.842, 9.195, 19.661], [2.875, 2.797, 23.544], [4.477, 5.508, 15.442], [4.667, 4.896, 19.496], [2.853, 1.209, 19.882], [9.877, 2.797, 23.548], [4.948, 8.756, 18.489], [3.537, 4.624, 15.914], [2.204, 4.916, 15.596], [1.234, 3.781, 17.453], [6.187, 0.033, 16.349], [1.448, 7.418, 15.203], [3.488, 7.585, 16.239], [5.904, 7.266, 16.125], [8.716, 8.09, 15.22], [9.883, 2.337, 17.542], [7.12, 3.472, 15.28], [4.601, 6.805, 15.936], [7.1, 9.92, 15.778], [8.081, 9.369, 15.16], [4.565, 6.182, 18.072], [1.088, 4.525, 16.296], [6.364, 2.366, 15.271], [6.447, 6.317, 19.868], [8.285, 7.081, 14.466]]}, "structure_after_r2SCAN": {"cell_angstrom": [10.5, 10.5, 29.0], "elements": "Si Si Si O O O O O Si O O O O O O O O O Si O Si O O O Si O O O O O Si O Si O O Si Si O Si Si Si O O O Si O O O Si O O Si O Si Si O O O O O O O O Si O O O Si Si O Si Si Hf O O Hf Hf O Hf O O O O O O Hf O Hf O Hf Hf O O Hf Hf O O O O Hf O O Hf O O O O Hf Hf Hf O Hf O O O O O Hf O O O O O Hf O Hf Hf O Hf O O O Hf O Hf O O O O O Hf O O O B O O O Ag O O B Ag B B B O O B O O O", "tags": "101000110010010110110100101010110101100011110110011011010001100101011000122122212221121222221212122211121121112211112121112121221111222221211121111111111111111111", "positions_angstrom": [[4.972, 8.098, 11.528], [5.356, 6.507, 6.068], [5.49, 1.667, 9.418], [4.18, 5.397, 5.907], [1.628, 4.806, 5.836], [1.114, 8.47, 8.002], [4.579, 2.455, 10.503], [4.765, 3.918, 12.638], [8.049, 5.33, 6.28], [6.78, 2.412, 8.733], [0.065, 1.509, 12.668], [6.089, 2.103, 6.216], [2.906, 4.525, 8.132], [2.837, 2.079, 12.606], [0.042, 10.028, 6.204], [8.724, 3.132, 11.745], [5.005, 6.675, 12.322], [6.75, 5.894, 5.475], [2.95, 5.593, 9.347], [5.906, 9.218, 12.244], [1.043, 8.726, 6.41], [5.495, 7.954, 9.998], [2.514, 9.02, 5.851], [9.442, 9.755, 8.536], [0.366, 1.783, 9.686], [4.476, 9.098, 7.754], [3.4, 8.533, 11.39], [7.927, 3.803, 6.789], [1.81, 10.107, 12.663], [8.487, 1.21, 6.985], [9.685, 4.173, 10.953], [1.637, 1.216, 10.517], [0.017, 8.71, 9.16], [10.472, 5.1, 12.045], [3.513, 2.834, 6.195], [1.589, 1.139, 12.152], [9.126, 1.557, 11.842], [0.571, 7.324, 5.75], [4.574, 1.642, 6.568], [4.758, 7.742, 8.588], [4.374, 2.424, 12.126], [9.525, 1.115, 10.334], [6.125, 0.426, 10.267], [5.359, 1.259, 12.661], [0.358, 5.767, 6.189], [0.287, 3.356, 10.053], [0.879, 9.136, 10.449], [5.62, 6.753, 7.651], [9.351, 6.058, 8.715], [1.603, 5.878, 10.222], [8.869, 5.02, 9.853], [4.083, 9.208, 6.174], [4.091, 5.16, 10.409], [1.33, 5.942, 11.829], [9.804, 0.37, 7.408], [9.668, 7.403, 9.534], [4.896, 7.964, 5.449], [0.142, 5.61, 7.81], [4.504, 1.344, 8.172], [7.89, 0.615, 12.311], [2.644, 5.38, 12.573], [0.369, 1.413, 8.112], [4.37, 0.25, 5.75], [4.181, 5.297, 12.032], [9.456, 5.36, 5.454], [1.178, 7.479, 12.402], [3.315, 7.041, 8.755], [1.838, 8.807, 11.702], [6.349, 0.243, 11.874], [8.207, 6.273, 7.601], [3.06, 4.377, 6.508], [7.349, 2.369, 7.197], [2.828, 7.927, 18.092], [9.805, 5.469, 23.303], [6.308, 8.276, 23.359], [8.211, 10.787, 19.207], [1.058, 9.427, 22.928], [9.807, 10.719, 23.304], [8.056, 4.176, 22.932], [1.062, 6.627, 17.806], [1.057, 7.957, 21.537], [1.055, 5.433, 21.345], [2.806, 5.469, 23.299], [1.337, 1.298, 17.546], [7.436, 4.22, 16.421], [2.807, 1.593, 21.829], [4.509, 1.62, 17.767], [8.059, 9.426, 22.932], [6.304, 3.026, 23.36], [6.306, 1.59, 21.834], [1.056, 4.177, 22.927], [8.054, 2.706, 21.546], [7.883, 1.588, 17.672], [2.808, 6.843, 21.829], [8.04, 5.146, 19.212], [4.565, 10.682, 21.346], [1.087, 9.066, 17.673], [2.808, 8.279, 23.354], [4.562, 5.433, 21.347], [4.557, 4.177, 22.929], [6.244, 4.029, 18.799], [2.793, 6.627, 19.733], [1.051, 10.581, 19.143], [8.057, 7.956, 21.543], [9.845, 9.43, 19.426], [8.161, 6.434, 17.568], [8.056, 5.43, 21.349], [9.862, 7.988, 18.064], [6.31, 7.707, 17.875], [2.73, 2.628, 17.868], [4.559, 7.957, 21.541], [9.804, 1.591, 21.832], [9.615, 8.026, 15.949], [9.849, 1.373, 19.722], [7.695, 4.62, 14.152], [7.817, 9.058, 18.071], [8.056, 10.681, 21.349], [6.248, 2.475, 17.047], [6.306, 5.467, 23.306], [9.718, 4.18, 19.103], [3.895, 3.832, 16.563], [2.823, 4.111, 19.256], [1.055, 10.682, 21.345], [8.522, 5.837, 15.517], [9.81, 8.278, 23.355], [4.461, 10.713, 19.268], [4.56, 9.427, 22.93], [1.054, 2.706, 21.538], [0.968, 5.224, 19.199], [10.352, 5.146, 15.618], [6.314, 0.972, 19.733], [9.752, 6.643, 19.685], [6.308, 6.84, 21.833], [4.557, 2.708, 21.54], [9.806, 6.842, 21.831], [6.307, 10.717, 23.308], [2.808, 10.72, 23.298], [2.777, 9.458, 19.442], [2.805, 3.029, 23.353], [4.458, 5.772, 15.272], [4.582, 5.174, 19.294], [2.786, 1.466, 19.689], [9.807, 3.028, 23.356], [4.918, 9.036, 18.31], [3.536, 4.886, 15.77], [2.203, 5.141, 15.435], [1.18, 4.022, 17.264], [6.148, 0.371, 16.07], [1.406, 7.631, 15.044], [3.44, 7.846, 16.059], [5.852, 7.558, 15.947], [8.656, 8.361, 15.024], [9.834, 2.486, 17.219], [7.104, 3.828, 15.067], [4.56, 7.073, 15.764], [7.09, 10.238, 15.579], [8.107, 9.674, 15.034], [4.504, 6.467, 17.876], [1.065, 4.784, 16.12], [6.311, 2.747, 15.043], [6.371, 6.569, 19.677], [8.199, 7.398, 14.234]]}, "run_times": ["melt and quench of 2 cells with the learned potential PET-MAD, 64 runs (162 atoms): 2,825 to 5,617 s each on 4 vCPUs (AMD EPYC, Intel Xeon).", "r²SCAN relaxation, 127 runs (162 atoms): 125 to 1,172 s each on 16 vCPUs (AMD EPYC, Intel Xeon).", "HSE06 single point, 4 runs (162 atoms): 470 to 717 s each on 16 vCPUs (AMD EPYC, Intel Xeon)."]}